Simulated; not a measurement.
{"formula": "ScRhIrSn", "space_group": "I-4m2", "property": "optical response and colour of a metal", "method": {"name": "r²SCAN", "program": "dft", "known_error": "In our tests on 21 metals, its reflectance near 633 nm missed the measured one by 4 percentage points in the median, but by 19 to 28 in copper, TiN and AuAl₂, and in an earlier test by 38 in VN."}, "notes": ["The spectrum is that of independent particles, without local fields or spin–orbit coupling. The free electrons' damping isn't calculated, but taken as 0.1 eV. The transitions between bands are smeared by 0.1 eV, and their lifetimes, which would smooth peaks and dips, are left out.", "A reflectance is a flat surface's at normal incidence, and the colour is that of its mirror reflection in daylight. They and ε are means over polarisations. The film is free-standing and has that mean ε, and the sunlight is AM1.5G. The sphere is far smaller than the wavelength, and a value for a range is a mean over photon energy.", "The lowest plasmon is taken as the first energy at which ε₁ rises through zero with an ε₂ under 2, or under 5 if that zero is sharp. The strongest peak of energy loss can lie far higher. Over 8 eV ε₁ often grazes zero, so the plasmon can be many eV wide, and another zero could have counted. Its energy hasn't been tested against measurement."], "caution": "Some of these results are doubtful; see the notes after them.", "structure": {"cell": {"a": 4.313, "c": 7.085}, "sites": [["Sc", "2a", 0, 0, 0], ["Rh", "2c", 0, 0.5, 0.25], ["Ir", "2d", 0, 0.5, 0.75], ["Sn", "2b", 0, 0, 0.5]], "relaxed_in": "r²SCAN", "starting_structure": "a calculated one from the Alexandria database"}, "values": {"unscreened_plasma_energy_of_free_electrons_eV": 5.06, "least_unscreened_plasma_energy_over_polarisations_eV": 2.38, "polarisation_of_plasmon_and_onset": "along c", "lowest_plasmon_eV": 14.05, "interband_onset_eV": null, "reflectance_percent": {"450 nm": 44, "550 nm": 46, "633 nm": 53, "650 nm": 55}, "permittivity_at_633_nm": {"ε1": 7.3, "ε2": 18}, "interband_ε2": {"0.5 eV": 9.5, "0.75 eV": 10, "1 eV": 16, "1.25 eV": 15, "1.5 eV": 15, "2 eV": 18, "3 eV": 16, "5 eV": 13}, "colour_CIELAB": {"L*": 74, "a*": 4, "b*": 2, "C*": 4}, "sunlight_absorbed_by_an_opaque_piece_percent": 45, "daylight_through_a_10_nm_film_percent": 25, "width_of_hyperbolic_range_eV": 0.87, "absorption_of_a_small_sphere_in_water_um2_per_um3": {"400 to 700 nm": 15, "700 to 1350 nm": 3.6}, "mean_interband_ε2_from_800_to_2500_nm": 13}, "ground_state": {"method": "r²SCAN", "program": "dft", "energy_above_hull_meV_per_atom": 0, "magnetic_order": "none"}, "notes_on_the_results": {"notes": ["The free electrons' plasma energy is 5.06 eV (2.4 across c and 8.1 along c). The plasmon is given for light polarised along c, where the crystal conducts best. That polarisation's ε₁ first rises through zero at 2.18 eV, but with an ε₂ of 6.8 that is too damped to count as a plasmon. The lowest zero that is sharp, or has little loss, is the plasmon at 14.05 eV.", "Up to 8 eV, the mean ε₂ of the transitions between bands has local peaks of 18 at 2.0 eV and 15 at 4.6 eV. For light polarised along c, the ε₂ of the transitions between bands is already over 1 at 0.3 eV, the lowest energy that is looked at, so no onset is given. A clear window, in which it stays under 1 just above the plasmon, is looked for only where the plasmon lies under 5 eV.", "At 633 nm, by axis, ε is 13 + 24i across c and −4.7 + 6.4i along c. Depending on the polarisation, it reflects 52% across c and 56% along c, a contrast of 4 points.", "Between 0.5 and 5 eV, a small sphere of it in water absorbs with its most prominent peak at 3.38 eV, where its cross-section for each volume is 24 μm² per μm³ and ε is 0.83 + 12i for the polarisation that absorbs most. By 5 eV that cross-section has risen further, to 41. The sphere's plasmon needs ε₁ near −3.5 and a small ε₂.", "From 0.64 eV to 1.51 eV the crystal is hyperbolic: ε₁ is negative for one polarisation and positive for another, and in both larger in size than ε₂. The loss matters least at 0.84 eV, where ε is 22 + 15i across c and −72 + 17i along c. Its lower end is set by the positive ε₁, and just beyond it ε is 16 + 16i across c. Its upper end is set by the positive ε₁, and just beyond it ε is 20 + 20i across c.", "Its free electrons move almost only along one direction. Such a metal often opens a gap by a Peierls distortion, which needs a larger cell or less symmetry than the relaxation allows.", "The remaining notes are on the crystal's structure and ground state.", "The crystal's relaxation began in space group F-43m with 4 atoms in the primitive cell, and didn't keep that symmetry."]}, "run_times": {"this_property": ["r²SCAN single point with independent-particle optics (4 atoms, 864 k-points, 66 bands, k·p interpolation between the k-points): 53 s on 4 vCPUs (AMD EPYC)."]}}